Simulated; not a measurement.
{"formula": "SrCa2O3", "space_group": "P-3m1", "property": "band gap's change with temperature", "method": {"name": "the non-adiabatic theory of Allen, Heine and Cardona, with r²SCAN's electrons and harmonic phonons from displaced atoms in a supercell, and a learned potential's thermal expansion", "program": "VASP 6.6.1, with our DFT code for the Born charges, the electronic permittivity and the expansion's effect on the gap; UPET 0.3.1 for the learned potentials; phonopy 4.13.0 to test the phonons; and our own scripts for the force constants, the longest polar waves, Fröhlich's estimate and the expansion", "known_error": "In our tests on tetrahedral group IV, III–V and II–VI semiconductors, 12 slopes near 300 K were typically 12% off measurement, mostly too gentle, and 15 zero-point shifts 40% off (most against the values in Miglio et al., arXiv:2011.12765), mostly too large in size, but other crystals may err far more: in LiH the method missed nearly all of the gap's measured fall from 0 to 300 K."}, "notes": ["Each shift, and each change of the cell, is from the static crystal, whose atoms are at rest. A band edge's shift is positive upward in energy. The edges' wave vectors are the ground state's, and a real or warm crystal may order its valleys otherwise. Excitons, spin–orbit coupling and the phonons' anharmonicity are left out.", "The thermal expansion is by the quasi-harmonic approximation to first order, in the learned potential PET-OMAD, on a structure that the potential relaxed and DFT didn't. Its strains are put on the cell that is given, and DFT gives their effect on the gap.", "Such potentials' expansions are typically 10 to 20% off measurement, and sometimes far more, and they often err on which axis expands more.", "The phonons were calculated in one supercell, of 54 atoms and with one wave vector for its electrons, and interpolated to a mesh of 24×24×10, with a correction for longer polar waves.", "A broadening of the levels by 20 meV leaves the polar phonons' part of the slope unsure by about 20%, and usually too steep.", "Fröhlich's binding, αħω, is what the field of the polar phonons alone would give a carrier at its band edge, and is only for comparison. Its mass is the square of the mean of √m over directions and over the edge's bands, a polar phonon's energy from the edge.", "The gap at 300 K is the ground state's gap plus the shift, so it has that gap's error.", "The remaining notes are on the crystal's structure and ground state.", "The gap in r²SCAN is typically 20 to 30% too narrow, by our tests."], "caution": "Some of these results are doubtful; see the notes after them.", "structure": {"cell": {"a": 3.474, "c": 8.536}, "sites": [["Sr", "1a", 0, 0, 0], ["Ca", "2d", "1/3", "2/3", 0.3401], ["O", "1b", 0, 0, 0.5], ["O", "2d", "1/3", "2/3", 0.8198]], "relaxed_in": "r²SCAN", "starting_structure": "a calculated one from the Open Quantum Materials Database"}, "values": {"slope_at_300_K_meV_per_K": -0.3, "zero_point_shift_meV": -362, "shift_at_300_K_meV": -390, "change_from_0_to_300_K_meV": -28, "band_gap_at_300_K_in_r²SCAN_eV": 3.56, "by_vibrations_at_a_fixed_lattice": {"slope_at_300_K_meV_per_K": -0.32, "zero_point_shift_meV": -368, "shift_at_300_K_meV": -399}, "by_thermal_expansion": {"slope_at_300_K_meV_per_K": 0.02, "zero_point_shift_meV": 5, "shift_at_300_K_meV": 9}, "valence_edge_at_a_fixed_lattice": {"at": "Γ", "slope_at_300_K_meV_per_K": 0.25, "zero_point_shift_meV": 228, "shift_at_300_K_meV": 258}, "conduction_edge_at_a_fixed_lattice": {"at": "M", "slope_at_300_K_meV_per_K": -0.07, "zero_point_shift_meV": -139, "shift_at_300_K_meV": -141}, "frohlich_coupling": {"hole": 3.9, "electron": 2.4}, "frohlich_binding_meV": {"hole": 254, "electron": 157}, "frohlich_mass_m_e": {"hole": 1.5, "electron": 0.59}, "mean_electronic_permittivity": 3.5, "mean_static_permittivity": 15.0, "mean_polar_phonon_meV": 66, "mean_phonon_meV": 33, "rms_displacement_along_one_axis_pm": {"O": {"0 K": 5.8, "300 K": 8.0}, "Ca": {"0 K": 4.5, "300 K": 7.3}, "Sr": {"0 K": 3.7, "300 K": 7.1}}, "volume_change_in_a_learned_potential_percent": {"0 K": 0.81, "300 K": 1.55}, "axes_change_at_300_K_in_a_learned_potential_percent": {"a": 0.52, "c": 0.5}}, "ground_state": {"method": "r²SCAN", "program": "our DFT code", "energy_above_hull_meV_per_atom": 25, "band_gap_eV": 3.95, "magnetic_order": "none"}, "notes_on_the_results": {"notes": ["A second learned potential, PET-MAD, gives its own expansion, likewise of a structure that it relaxed, which moves the gap by +5 meV at 0 K and +8 meV at 300 K, with a slope of +0.018 meV/K.", "Halving that mesh moves the shifts at 0 and 300 K by 19 and 30 meV, and the slope by 0.10 meV/K, so they are rough.", "In VASP's runs for the vibrations, the gap between the wave vectors of the ground state's edges is 3.95 eV before any shift."]}, "run_times": {"this_property": ["Our DFT code, r²SCAN single point, 8 runs (6 atoms): from 5 s (144 k-points) to 8 s (540 k-points) on 4 vCPUs (AMD EPYC), summing to 52 s.", "Our DFT code, r²SCAN DFPT permittivity and Born charges with their ground state (6 atoms, 144 k-points, further k-points of its own for the field's response): 25 s on 4 vCPUs (AMD EPYC 7R13).", "The learned potential PET-OMAD, relaxation, and quasi-harmonic phonons in supercells (6-atom unit cell): 1.9 min on 4 vCPUs (AMD EPYC).", "Our DFT code, r²SCAN single point with band energies, 7 runs (6 atoms, 144 k-points, bands at 51 k-points): 5 to 8 s each on 4 vCPUs (AMD EPYC), summing to 41 s.", "The learned potential PET-MAD, relaxation, and quasi-harmonic phonons in supercells (6-atom unit cell): 1.8 min on 4 vCPUs (AMD EPYC)."]}}